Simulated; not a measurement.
{"formula": "Na4ZnNp3N8", "space_group": "R-3m", "property": "magnetic ground state among collinear orders", "method": {"name": "r²SCAN", "program": "dft", "known_error": "On compounds of Ce, Yb and the actinides in our tests, it told rightly whether a magnet has a net moment or is an antiferromagnet in 29 of 41, and gave moments to 30 of 43 that have no magnetic order."}, "notes": ["The moments are spins alone, and a site's is that within a sphere whose radius is about 0.4 of its atom's shortest bond.", "A label such as N1 counts that element's sites, in the structure's order.", "The values with spin–orbit coupling rest on a further run, with no atom moved and the spins started along c. All the others leave it out. A small change in an actinide's spin doesn't show that the coupling matters little.", "One of its competing phases is an azide, and r²SCAN makes azides too stable beside N₂. So an azide can seem stable though the real one would release energy by giving off N₂.", "A partly filled 5f shell has several states in r²SCAN, and a calculation can end in one that is up to 0.1 eV per atom above the lowest, with another gap and another ranking of the magnetic orders.", "The moments on neptunium are the spins alone, without the orbital moment, which opposes the spin and is usually as large or larger. The real moments on neptunium, and their order, may be quite different, or they may vanish.", "r²SCAN puts the filled 5f levels of neptunium too high and the empty ones too low, so the real gap may be much wider than r²SCAN's.", "With spin–orbit coupling a gap in r²SCAN is usually too narrow, so it needn't be nearer the real one than the gap without."], "caution": "Some of these results are doubtful; see the notes after them.", "structure": {"cell": {"a": 6.759, "c": 16.721}, "sites": [["Na", "3a", 0, 0, 0], ["Na", "9e", 0.5, 0, 0], ["Zn", "3b", 0, 0, 0.5], ["Np", "9d", 0.5, 0, 0.5], ["N", "6c", 0, 0, 0.2299], ["N", "18h", 0.1535, 0.8465, 0.1042]], "relaxed_in": "r²SCAN", "starting_structure": "a calculated one from the Alexandria database"}, "values": {"magnetic_order": "ferrimagnetic", "kind_of_order_is_decided_in_this_method": false, "net_moment_μB_per_formula_unit": 1.0, "magnetisation_T": 0.053, "site_moments_μB": {"Np": [1.11, -1.14], "N1": -0.03, "N2": [0.0, -0.1]}, "with_spin_orbit": {"sizes_of_spin_moments_μB": {"Np": 0.99}, "net_spin_moment_μB_per_formula_unit": 0.93}, "without_it_on_the_same_k_points": {"sizes_of_spin_moments_μB": {"Np": 1.12}, "net_spin_moment_μB_per_formula_unit": 1.0}, "list_of_orders": [{"order": "spins opposed in 2/3 of the Np–Np pairs at 3.38 Å, 2/3 at 5.85 Å and 1/3 at 5.91 Å", "energy_meV_per_magnetic_atom": -12.0}, {"order": "the ground state's order (spins opposed in 2/3 of the Np–Np pairs at 3.38 Å, 2/3 at 5.85 Å and 2/3 at 5.91 Å)", "energy_meV_per_magnetic_atom": -11.9}, {"order": "spins opposed in 2/3 of the Np–Np pairs at 3.38 Å, 1/3 at 5.85 Å and 1/3 at 5.91 Å", "energy_meV_per_magnetic_atom": -11.1}, {"order": "spins opposed in 2/3 of the Np–Np pairs at 3.38 Å, 1/3 at 5.85 Å and 2/3 at 5.91 Å", "energy_meV_per_magnetic_atom": -11.1}, {"order": "parallel spins", "energy_meV_per_magnetic_atom": 0}]}, "ground_state": {"method": "r²SCAN", "program": "dft", "energy_above_hull_meV_per_atom": 76}, "notes_on_the_results": {"notes": ["By their coarse meshes of k-points, the list's energies can be several meV off.", "The magnetic order is undecided, since the lowest states are too close to rank with confidence. One of them has opposed spins and no net moment, and the values are for another. Spins are opposed in 2/3 of the Np–Np pairs at 3.38 Å.", "No state is clearly lower than this one, of those found from eight collinear starts. The list's distances and energies, per Np, are from rougher runs with fewer k-points, on the structure relaxed from parallel spins. With the full k-points, and relaxed only where that promised a gain, this state lies 11.9 meV per Np below parallel spins. Relaxing this order promised next to no gain, so its structure is the one to which the parallel start relaxed. The list leaves out further states, from −5.1 up."]}}